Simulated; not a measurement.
{"material": "amorphous Hf₀.₇Ge₀.₃O₂ on GaN", "family": "amorphous insulators on GaN and silicon carbide", "design": {"channel": "GaN", "host": "Hf", "guest": "Ge", "share": 0.3, "nitrogen": 0}, "what": "one periodic stack of amorphous Hf₀.₇Ge₀.₃O₂ and GaN(0001), with two interfaces", "formula": "Ga120Hf26Ge11H18N120O83", "method": "Quenched from the melt with the learned potential PET-MAD, and partly relaxed in r²SCAN with the channel's inner planes held. The barriers use this stack's line-up, HSE06 edges for the channel, and dielectric-dependent PBE0 edges for the vibrating glass. The channel is two mirrored halves, whose backs are capped with hydrogen and face each other across a gap.", "check_against_measurements": {"summary": "Barriers for holes were compared with 18 photoemission values from three groups, mostly of simple oxides on GaN. A change of insulator within one group's values was 0.63 eV off, against 1.03 eV for predicting no change, but among the metal oxides alone it was hardly better than predicting no change. Barriers for electrons failed the same check (1.6 eV off, no better than no change), and oxynitrides, the interface's own dipole and the other properties are unchecked.", "properties": {"barrier for holes": {"bar": "missed, with an error in a change of 0.63 eV, where 0.5 was allowed and predicting no change gives 1.03", "least_change_taken_as_resolved": "0.65 eV"}}, "failed": {"barrier for electrons": "an error in a change of 1.63 eV, against a bar of 0.50 and 1.60 for predicting no change"}}, "known_limit": "Against 12 measured cases on GaN and SiC, ten of this method's conduction edges were within about 0.8 eV, as often high as low. MgO's was about 3 eV too low, and that of an oxide of Al and Ti 1.5 eV too high. So a change in the barrier for electrons between insulators was no better than predicting none.", "caveats": ["By our own rule, a cell is partly crystallised if its cations' strongest Bragg peak is over half a perfect crystal's. Glassy ones have 0.15 to 0.4 of it, and some lie between.", "The hybrid's gaps of these glasses can miss those of real films by about 2 eV either way. Silica's is 9.9 eV against a measured 8.9 (Afanas'ev and Stesmans, 2000), and MgO's barriers on GaN are 2.3 eV for holes and 0.1 for electrons, against a measured 1.2 and 2.8 (Supardan and colleagues, 2019)."], "against_photoemission": "This very pair wasn't compared. In the check's HfO₂ on GaN, the barrier for holes is 0.31 eV above the median of 2 series of measurements (whose values span 1.3 eV). This design may miss by another amount.", "quench_ps": 13.8, "partly_crystallised": false, "strongest_bragg_peak_of_the_cations": 0.365, "barriers_ev": {"electrons": 2.083, "holes": 0.825}, "r2scan_gap_at_one_k_point_ev": 2.2, "largest_force_left_ev_angstrom": 0.119, "structure_from_learned_potential": {"lattice_angstrom": [[9.567, 5.524, 0.0], [-9.567, 5.524, 0.0], [0.0, 0.0, 46.533]], "sites_fractional": [["Ga", 0.9942, 0.4969, 0.6026], ["Ga", 0.1556, 0.8262, 0.6017], ["Ga", 0.9886, 0.9951, 0.6042], ["Ga", 0.1653, 0.3317, 0.6028], ["Ga", 0.3245, 0.6687, 0.603], ["Ga", 0.3288, 0.163, 0.6015], ["Ga", 0.497, 0.5021, 0.6015], ["Ga", 0.6538, 0.8199, 0.6023], ["Ga", 0.5052, 0.9966, 0.6019], ["Ga", 0.6611, 0.3305, 0.6024], ["Ga", 0.8305, 0.6665, 0.603], ["Ga", 0.8297, 0.168, 0.6015], ["N", 0.1567, 0.6617, 0.5878], ["N", 0.3318, 0.9952, 0.591], ["N", 0.1597, 0.1597, 0.5897], ["N", 0.3295, 0.5024, 0.5894], ["N", 0.4945, 0.8288, 0.588], ["N", 0.4951, 0.3322, 0.5892], ["N", 0.6632, 0.6624, 0.588], ["N", 0.8221, 0.9952, 0.59], ["N", 0.6641, 0.1672, 0.5876], ["N", 0.8272, 0.4984, 0.5893], ["N", 0.9938, 0.8343, 0.5886], ["N", 0.9995, 0.3315, 0.5891], ["Ga", 0.1655, 0.6657, 0.5467], ["Ga", 0.3333, 0.999, 0.5475], ["Ga", 0.165, 0.1653, 0.5474], ["Ga", 0.3327, 0.5008, 0.5473], ["Ga", 0.4994, 0.8325, 0.5467], ["Ga", 0.5001, 0.3336, 0.547], ["Ga", 0.6666, 0.6663, 0.5466], ["Ga", 0.8319, 0.9992, 0.5476], ["Ga", 0.6666, 0.167, 0.5464], ["Ga", 0.8328, 0.5002, 0.5474], ["Ga", 0.9989, 0.8336, 0.5471], ["Ga", 0.0003, 0.3335, 0.5471], ["N", 0.0, 0.5, 0.5334], ["N", 0.1667, 0.8333, 0.5334], ["N", 0.0, 0.0, 0.5334], ["N", 0.1667, 0.3333, 0.5334], ["N", 0.3333, 0.6667, 0.5334], ["N", 0.3333, 0.1667, 0.5334], ["N", 0.5, 0.5, 0.5334], ["N", 0.6667, 0.8333, 0.5334], ["N", 0.5, 0.0, 0.5334], ["N", 0.6667, 0.3333, 0.5334], ["N", 0.8333, 0.6667, 0.5334], ["N", 0.8333, 0.1667, 0.5334], ["Ga", 0.0, 0.5, 0.4913], ["Ga", 0.1667, 0.8333, 0.4913], ["Ga", 0.0, 0.0, 0.4913], ["Ga", 0.1667, 0.3333, 0.4913], ["Ga", 0.3333, 0.6667, 0.4913], ["Ga", 0.3333, 0.1667, 0.4913], ["Ga", 0.5, 0.5, 0.4913], ["Ga", 0.6667, 0.8333, 0.4913], ["Ga", 0.5, 0.0, 0.4913], ["Ga", 0.6667, 0.3333, 0.4913], ["Ga", 0.8333, 0.6667, 0.4913], ["Ga", 0.8333, 0.1667, 0.4913], ["N", 0.1667, 0.6667, 0.4776], ["N", 0.3333, 1.0, 0.4776], ["N", 0.1667, 0.1667, 0.4776], ["N", 0.3333, 0.5, 0.4776], ["N", 0.5, 0.8333, 0.4776], ["N", 0.5, 0.3333, 0.4776], ["N", 0.6667, 0.6667, 0.4776], ["N", 0.8333, 1.0, 0.4776], ["N", 0.6667, 0.1667, 0.4776], ["N", 0.8333, 0.5, 0.4776], ["N", 0.0, 0.8333, 0.4776], ["N", 1.0, 0.3333, 0.4776], ["Ga", 0.1667, 0.6667, 0.4355], ["Ga", 0.3333, 1.0, 0.4355], ["Ga", 0.1667, 0.1667, 0.4355], ["Ga", 0.3333, 0.5, 0.4355], ["Ga", 0.5, 0.8333, 0.4355], ["Ga", 0.5, 0.3333, 0.4355], ["Ga", 0.6667, 0.6667, 0.4355], ["Ga", 0.8333, 1.0, 0.4355], ["Ga", 0.6667, 0.1667, 0.4355], ["Ga", 0.8333, 0.5, 0.4355], ["Ga", 0.0, 0.8333, 0.4355], ["Ga", 1.0, 0.3333, 0.4355], ["N", 0.0, 0.5, 0.4218], ["N", 0.1667, 0.8333, 0.4218], ["N", 0.0, 0.0, 0.4218], ["N", 0.1667, 0.3333, 0.4218], ["N", 0.3333, 0.6667, 0.4218], ["N", 0.3333, 0.1667, 0.4218], ["N", 0.5, 0.5, 0.4218], ["N", 0.6667, 0.8333, 0.4218], ["N", 0.5, 0.0, 0.4218], ["N", 0.6667, 0.3333, 0.4218], ["N", 0.8333, 0.6667, 0.4218], ["N", 0.8333, 0.1667, 0.4218], ["Ga", 0.0, 0.5, 0.3797], ["Ga", 0.1667, 0.8333, 0.3797], ["Ga", 0.0, 0.0, 0.3797], ["Ga", 0.1667, 0.3333, 0.3797], ["Ga", 0.3333, 0.6667, 0.3797], ["Ga", 0.3333, 0.1667, 0.3797], ["Ga", 0.5, 0.5, 0.3797], ["Ga", 0.6667, 0.8333, 0.3797], ["Ga", 0.5, 0.0, 0.3797], ["Ga", 0.6667, 0.3333, 0.3797], ["Ga", 0.8333, 0.6667, 0.3797], ["Ga", 0.8333, 0.1667, 0.3797], ["N", 0.1667, 0.6667, 0.3659], ["N", 0.3333, 1.0, 0.3659], ["N", 0.1667, 0.1667, 0.3659], ["N", 0.3333, 0.5, 0.3659], ["N", 0.5, 0.8333, 0.3659], ["N", 0.5, 0.3333, 0.3659], ["N", 0.6667, 0.6667, 0.3659], ["N", 0.8333, 1.0, 0.3659], ["N", 0.6667, 0.1667, 0.3659], ["N", 0.8333, 0.5, 0.3659], ["N", 0.0, 0.8333, 0.3659], ["N", 1.0, 0.3333, 0.3659], ["H", 0.3333, 1.0, 0.344], ["H", 0.1667, 0.1667, 0.344], ["H", 0.3333, 0.5, 0.344], ["H", 0.5, 0.8333, 0.344], ["H", 0.6667, 0.6667, 0.344], ["H", 0.6667, 0.1667, 0.344], ["H", 0.8333, 0.5, 0.344], ["H", 0.0, 0.8333, 0.344], ["H", 1.0, 0.3333, 0.344], ["Ga", 0.0027, 0.4962, 0.9989], ["Ga", 0.1699, 0.8324, 0.0003], ["Ga", 0.0042, 0.9987, 0.0002], ["Ga", 0.1717, 0.3336, 0.9997], ["Ga", 0.334, 0.6701, 0.9997], ["Ga", 0.3371, 0.1698, 0.9995], ["Ga", 0.5035, 0.5, 1.0], ["Ga", 0.6694, 0.8346, 0.0012], ["Ga", 0.4992, 0.9977, 0.0016], ["Ga", 0.6698, 0.3351, 0.9996], ["Ga", 0.8348, 0.6658, 0.0005], ["Ga", 0.8396, 0.1653, 0.9995], ["N", 0.1665, 0.6654, 0.0139], ["N", 0.3351, 0.0028, 0.0139], ["N", 0.1696, 0.1669, 0.0135], ["N", 0.3376, 0.5038, 0.013], ["N", 0.5007, 0.8325, 0.0141], ["N", 0.5033, 0.3328, 0.0138], ["N", 0.6676, 0.6653, 0.0142], ["N", 0.8389, 0.0006, 0.0143], ["N", 0.6689, 0.1667, 0.0127], ["N", 0.8368, 0.499, 0.013], ["N", 0.0024, 0.8308, 0.0138], ["N", 0.0045, 0.3312, 0.0137], ["Ga", 0.1664, 0.6663, 0.0556], ["Ga", 0.3334, 0.0007, 0.0559], ["Ga", 0.1669, 0.1668, 0.0556], ["Ga", 0.334, 0.5008, 0.0554], ["Ga", 0.4999, 0.8327, 0.056], ["Ga", 0.5004, 0.333, 0.0557], ["Ga", 0.6666, 0.6662, 0.0559], ["Ga", 0.8345, 0.0006, 0.0559], ["Ga", 0.6674, 0.1671, 0.0554], ["Ga", 0.8342, 0.4999, 0.0554], ["Ga", 0.0004, 0.833, 0.0558], ["Ga", 0.0007, 0.333, 0.0555], ["N", 0.0, 0.5, 0.0696], ["N", 0.1667, 0.8333, 0.0696], ["N", 0.0, 0.0, 0.0696], ["N", 0.1667, 0.3333, 0.0696], ["N", 0.3333, 0.6667, 0.0696], ["N", 0.3333, 0.1667, 0.0696], ["N", 0.5, 0.5, 0.0696], ["N", 0.6667, 0.8333, 0.0696], ["N", 0.5, 0.0, 0.0696], ["N", 0.6667, 0.3333, 0.0696], ["N", 0.8333, 0.6667, 0.0696], ["N", 0.8333, 0.1667, 0.0696], ["Ga", 0.0, 0.5, 0.1116], ["Ga", 0.1667, 0.8333, 0.1116], ["Ga", 0.0, 0.0, 0.1116], ["Ga", 0.1667, 0.3333, 0.1116], ["Ga", 0.3333, 0.6667, 0.1116], ["Ga", 0.3333, 0.1667, 0.1116], ["Ga", 0.5, 0.5, 0.1116], ["Ga", 0.6667, 0.8333, 0.1116], ["Ga", 0.5, 0.0, 0.1116], ["Ga", 0.6667, 0.3333, 0.1116], ["Ga", 0.8333, 0.6667, 0.1116], ["Ga", 0.8333, 0.1667, 0.1116], ["N", 0.1667, 0.6667, 0.1254], ["N", 0.3333, 1.0, 0.1254], ["N", 0.1667, 0.1667, 0.1254], ["N", 0.3333, 0.5, 0.1254], ["N", 0.5, 0.8333, 0.1254], ["N", 0.5, 0.3333, 0.1254], ["N", 0.6667, 0.6667, 0.1254], ["N", 0.8333, 1.0, 0.1254], ["N", 0.6667, 0.1667, 0.1254], ["N", 0.8333, 0.5, 0.1254], ["N", 0.0, 0.8333, 0.1254], ["N", 1.0, 0.3333, 0.1254], ["Ga", 0.1667, 0.6667, 0.1674], ["Ga", 0.3333, 1.0, 0.1674], ["Ga", 0.1667, 0.1667, 0.1674], ["Ga", 0.3333, 0.5, 0.1674], ["Ga", 0.5, 0.8333, 0.1674], ["Ga", 0.5, 0.3333, 0.1674], ["Ga", 0.6667, 0.6667, 0.1674], ["Ga", 0.8333, 1.0, 0.1674], ["Ga", 0.6667, 0.1667, 0.1674], ["Ga", 0.8333, 0.5, 0.1674], ["Ga", 0.0, 0.8333, 0.1674], ["Ga", 1.0, 0.3333, 0.1674], ["N", 0.0, 0.5, 0.1812], ["N", 0.1667, 0.8333, 0.1812], ["N", 0.0, 0.0, 0.1812], ["N", 0.1667, 0.3333, 0.1812], ["N", 0.3333, 0.6667, 0.1812], ["N", 0.3333, 0.1667, 0.1812], ["N", 0.5, 0.5, 0.1812], ["N", 0.6667, 0.8333, 0.1812], ["N", 0.5, 0.0, 0.1812], ["N", 0.6667, 0.3333, 0.1812], ["N", 0.8333, 0.6667, 0.1812], ["N", 0.8333, 0.1667, 0.1812], ["Ga", 0.0, 0.5, 0.2233], ["Ga", 0.1667, 0.8333, 0.2233], ["Ga", 0.0, 0.0, 0.2233], ["Ga", 0.1667, 0.3333, 0.2233], ["Ga", 0.3333, 0.6667, 0.2233], ["Ga", 0.3333, 0.1667, 0.2233], ["Ga", 0.5, 0.5, 0.2233], ["Ga", 0.6667, 0.8333, 0.2233], ["Ga", 0.5, 0.0, 0.2233], ["Ga", 0.6667, 0.3333, 0.2233], ["Ga", 0.8333, 0.6667, 0.2233], ["Ga", 0.8333, 0.1667, 0.2233], ["N", 0.1667, 0.6667, 0.237], ["N", 0.3333, 1.0, 0.237], ["N", 0.1667, 0.1667, 0.237], ["N", 0.3333, 0.5, 0.237], ["N", 0.5, 0.8333, 0.237], ["N", 0.5, 0.3333, 0.237], ["N", 0.6667, 0.6667, 0.237], ["N", 0.8333, 1.0, 0.237], ["N", 0.6667, 0.1667, 0.237], ["N", 0.8333, 0.5, 0.237], ["N", 0.0, 0.8333, 0.237], ["N", 1.0, 0.3333, 0.237], ["H", 0.3333, 1.0, 0.2589], ["H", 0.1667, 0.1667, 0.2589], ["H", 0.3333, 0.5, 0.2589], ["H", 0.5, 0.8333, 0.2589], ["H", 0.6667, 0.6667, 0.2589], ["H", 0.6667, 0.1667, 0.2589], ["H", 0.8333, 0.5, 0.2589], ["H", 0.0, 0.8333, 0.2589], ["H", 1.0, 0.3333, 0.2589], ["Hf", 0.8645, 0.4801, 0.7732], ["Hf", 0.0858, 0.1829, 0.7604], ["Ge", 0.9587, 0.7057, 0.8882], ["O", 0.2087, 0.8597, 0.9611], ["O", 0.325, 0.9596, 0.9151], ["Ge", 0.3385, 0.3346, 0.6561], ["O", 0.8392, 0.5493, 0.9041], ["O", 0.4877, 0.3992, 0.7408], ["Ge", 0.2022, 0.7491, 0.6614], ["O", 0.4752, 0.8253, 0.9153], ["O", 0.4561, 0.1165, 0.7818], ["O", 0.0429, 0.4164, 0.8401], ["O", 0.6697, 0.6693, 0.9154], ["O", 0.4444, 0.4145, 0.8091], ["O", 0.1867, 0.6627, 0.6935], ["O", 0.6778, 0.335, 0.958], ["O", 0.6496, 0.5445, 0.6888], ["O", 0.3444, 0.8826, 0.7431], ["O", 0.3178, 0.3403, 0.8648], ["O", 0.9541, 0.1437, 0.7946], ["O", 0.509, 0.4673, 0.9606], ["Hf", 0.713, 0.9803, 0.6652], ["O", 0.3631, 0.501, 0.9187], ["O", 0.8539, 0.3065, 0.7889], ["O", 0.0987, 0.7905, 0.6398], ["O", 0.6934, 0.2083, 0.8276], ["O", 0.3655, 0.335, 0.6916], ["O", 0.8663, 0.6109, 0.8059], ["O", 0.3175, 0.9168, 0.6779], ["O", 0.5646, 0.949, 0.6958], ["O", 0.0723, 0.5492, 0.7703], ["Hf", 0.3712, 0.78, 0.7123], ["Hf", 0.1594, 0.5647, 0.8687], ["O", 0.0151, 0.974, 0.9606], ["Hf", 0.463, 0.1008, 0.6649], ["O", 0.672, 0.1621, 0.9021], ["Hf", 0.5037, 0.6841, 0.8978], ["Hf", 0.7006, 0.1421, 0.7178], ["O", 0.6317, 0.7942, 0.8637], ["Hf", 0.6422, 0.5465, 0.8177], ["O", 0.2109, 0.3559, 0.9599], ["Hf", 0.8278, 0.8432, 0.9392], ["O", 0.8031, 0.6759, 0.6417], ["O", 0.7106, 0.0524, 0.7535], ["Ge", 0.4714, 0.3382, 0.8736], ["O", 0.8028, 0.3494, 0.6935], ["Ge", 0.2339, 0.5592, 0.7747], ["O", 0.8391, 0.964, 0.907], ["O", 0.3165, 0.6858, 0.9593], ["O", 0.7258, 0.7558, 0.7545], ["Ge", 0.1593, 0.2576, 0.8837], ["O", 0.543, 0.1925, 0.7011], ["O", 0.3319, 0.6701, 0.8021], ["Ge", 0.5885, 0.6482, 0.671], ["Ge", 0.8254, 0.3345, 0.6569], ["Ge", 0.353, 0.3475, 0.9393], ["O", 0.1119, 0.3839, 0.8951], ["Hf", 0.7769, 0.9089, 0.7821], ["O", 0.242, 0.4018, 0.7712], ["Hf", 0.188, 0.0003, 0.9345], ["O", 0.6591, 0.3024, 0.6424], ["O", 0.3057, 0.7063, 0.6401], ["O", 0.8281, 0.162, 0.9602], ["O", 0.6525, 0.4046, 0.789], ["O", 0.4724, 0.1918, 0.862], ["Ge", 0.3562, 0.848, 0.9384], ["Hf", 0.6586, 0.4121, 0.7152], ["Hf", 0.6493, 0.1408, 0.7855], ["O", 0.4976, 0.3572, 0.9122], ["O", 0.1915, 0.8803, 0.8092], ["Hf", 0.5899, 0.1, 0.8627], ["O", 0.6071, 0.781, 0.6416], ["O", 0.3607, 0.6339, 0.8625], ["O", 0.6297, 0.9514, 0.8015], ["O", 0.0169, 0.8434, 0.9132], ["O", 0.462, 0.9168, 0.8479], ["Hf", 0.2476, 0.9468, 0.7702], ["O", 0.8216, 0.566, 0.7372], ["O", 0.0538, 0.8212, 0.7573], ["O", 0.7787, 0.0786, 0.8545], ["O", 0.6301, 0.7161, 0.8085], ["O", 0.3582, 0.1879, 0.6424], ["O", 0.896, 0.7828, 0.862], ["O", 0.6893, 0.8476, 0.9627], ["O", 0.4978, 0.992, 0.9607], ["Hf", 0.0004, 0.7899, 0.8238], ["O", 0.1892, 0.3192, 0.6414], ["Hf", 0.1727, 0.5014, 0.9363], ["O", 0.8301, 0.1143, 0.6943], ["Hf", 0.4444, 0.2974, 0.7789], ["O", 0.827, 0.1805, 0.6419], ["O", 0.8151, 0.6606, 0.9605], ["Hf", 0.8417, 0.9452, 0.8666], ["O", 0.7049, 0.2918, 0.7466], ["O", 0.2104, 0.1945, 0.9143], ["O", 0.4854, 0.4965, 0.6423], ["O", 0.178, 0.641, 0.9084], ["O", 0.2379, 0.1347, 0.7674], ["Ge", 0.8967, 0.8218, 0.6638], ["Hf", 0.3378, 0.4445, 0.7243], ["O", 0.9688, 0.4768, 0.6418], ["Hf", 0.8976, 0.7916, 0.7336], ["O", 0.5517, 0.0136, 0.6412], ["Hf", 0.4964, 0.7777, 0.8286], ["O", 0.9427, 0.9913, 0.7483], ["O", 0.9858, 0.8219, 0.6938], ["O", 0.9078, 0.8942, 0.8116], ["O", 0.0354, 0.1319, 0.8611], ["O", 0.3271, 0.1816, 0.9589], ["O", 0.0617, 0.6872, 0.8606], ["O", 0.1451, 0.2894, 0.7237], ["O", 0.3289, 0.6197, 0.7407], ["O", 0.938, 0.973, 0.6432], ["Hf", 0.6701, 0.1583, 0.9428], ["O", 0.7474, 0.8181, 0.684], ["Hf", 0.9018, 0.2342, 0.8264], ["Hf", 0.6876, 0.5067, 0.9333], ["O", 0.6085, 0.4914, 0.8586], ["O", 0.4488, 0.627, 0.6938], ["O", 0.0214, 0.4774, 0.9606]]}, "structure_after_r2scan": {"lattice_angstrom": [[9.567, 5.524, 0.0], [-9.567, 5.524, 0.0], [0.0, 0.0, 46.533]], "sites_fractional": [["Ga", 0.9956, 0.4987, 0.6027], ["Ga", 0.1568, 0.828, 0.6025], ["Ga", 0.9896, 0.9962, 0.6046], ["Ga", 0.1659, 0.3331, 0.6032], ["Ga", 0.3258, 0.6706, 0.6037], ["Ga", 0.3295, 0.1642, 0.6019], ["Ga", 0.4978, 0.5031, 0.6019], ["Ga", 0.6549, 0.8214, 0.6028], ["Ga", 0.5063, 0.998, 0.6029], ["Ga", 0.6623, 0.3317, 0.6028], ["Ga", 0.8312, 0.6675, 0.6037], ["Ga", 0.8308, 0.1691, 0.6019], ["N", 0.1582, 0.6639, 0.5883], ["N", 0.3329, 0.9968, 0.5912], ["N", 0.1605, 0.161, 0.5899], ["N", 0.3304, 0.5039, 0.5897], ["N", 0.4956, 0.8304, 0.5884], ["N", 0.496, 0.3333, 0.5894], ["N", 0.6642, 0.6636, 0.5884], ["N", 0.8233, 0.9964, 0.5903], ["N", 0.665, 0.1683, 0.5879], ["N", 0.828, 0.4996, 0.5895], ["N", 0.9948, 0.835, 0.589], ["N", 0.0003, 0.3328, 0.5892], ["Ga", 0.1657, 0.666, 0.547], ["Ga", 0.3336, 0.9991, 0.5478], ["Ga", 0.1651, 0.1655, 0.5475], ["Ga", 0.3328, 0.5011, 0.5475], ["Ga", 0.4994, 0.8328, 0.547], ["Ga", 0.5003, 0.3338, 0.5471], ["Ga", 0.6669, 0.6665, 0.5469], ["Ga", 0.8319, 0.9993, 0.5477], ["Ga", 0.6666, 0.167, 0.5467], ["Ga", 0.8328, 0.5004, 0.5475], ["Ga", 0.999, 0.8337, 0.5473], ["Ga", 0.0005, 0.3337, 0.5472], ["N", 0.0, 0.5, 0.5334], ["N", 0.1667, 0.8333, 0.5334], ["N", 0.0, 0.0, 0.5334], ["N", 0.1667, 0.3333, 0.5334], ["N", 0.3333, 0.6667, 0.5334], ["N", 0.3333, 0.1667, 0.5334], ["N", 0.5, 0.5, 0.5334], ["N", 0.6667, 0.8333, 0.5334], ["N", 0.5, 0.0, 0.5334], ["N", 0.6667, 0.3333, 0.5334], ["N", 0.8333, 0.6667, 0.5334], ["N", 0.8333, 0.1667, 0.5334], ["Ga", 0.0, 0.5, 0.4913], ["Ga", 0.1667, 0.8333, 0.4913], ["Ga", 0.0, 0.0, 0.4913], ["Ga", 0.1667, 0.3333, 0.4913], ["Ga", 0.3333, 0.6667, 0.4913], ["Ga", 0.3333, 0.1667, 0.4913], ["Ga", 0.5, 0.5, 0.4913], ["Ga", 0.6667, 0.8333, 0.4913], ["Ga", 0.5, 0.0, 0.4913], ["Ga", 0.6667, 0.3333, 0.4913], ["Ga", 0.8333, 0.6667, 0.4913], ["Ga", 0.8333, 0.1667, 0.4913], ["N", 0.1667, 0.6667, 0.4776], ["N", 0.3333, 1.0, 0.4776], ["N", 0.1667, 0.1667, 0.4776], ["N", 0.3333, 0.5, 0.4776], ["N", 0.5, 0.8333, 0.4776], ["N", 0.5, 0.3333, 0.4776], ["N", 0.6667, 0.6667, 0.4776], ["N", 0.8333, 1.0, 0.4776], ["N", 0.6667, 0.1667, 0.4776], ["N", 0.8333, 0.5, 0.4776], ["N", 0.0, 0.8333, 0.4776], ["N", 1.0, 0.3333, 0.4776], ["Ga", 0.1667, 0.6667, 0.4355], ["Ga", 0.3333, 1.0, 0.4355], ["Ga", 0.1667, 0.1667, 0.4355], ["Ga", 0.3333, 0.5, 0.4355], ["Ga", 0.5, 0.8333, 0.4355], ["Ga", 0.5, 0.3333, 0.4355], ["Ga", 0.6667, 0.6667, 0.4355], ["Ga", 0.8333, 1.0, 0.4355], ["Ga", 0.6667, 0.1667, 0.4355], ["Ga", 0.8333, 0.5, 0.4355], ["Ga", 0.0, 0.8333, 0.4355], ["Ga", 1.0, 0.3333, 0.4355], ["N", 0.0, 0.5, 0.4218], ["N", 0.1667, 0.8333, 0.4218], ["N", 0.0, 0.0, 0.4218], ["N", 0.1667, 0.3333, 0.4218], ["N", 0.3333, 0.6667, 0.4218], ["N", 0.3333, 0.1667, 0.4218], ["N", 0.5, 0.5, 0.4218], ["N", 0.6667, 0.8333, 0.4218], ["N", 0.5, 0.0, 0.4218], ["N", 0.6667, 0.3333, 0.4218], ["N", 0.8333, 0.6667, 0.4218], ["N", 0.8333, 0.1667, 0.4218], ["Ga", 0.0, 0.5, 0.3797], ["Ga", 0.1667, 0.8333, 0.3797], ["Ga", 0.0, 0.0, 0.3797], ["Ga", 0.1667, 0.3333, 0.3797], ["Ga", 0.3333, 0.6667, 0.3797], ["Ga", 0.3333, 0.1667, 0.3797], ["Ga", 0.5, 0.5, 0.3797], ["Ga", 0.6667, 0.8333, 0.3797], ["Ga", 0.5, 0.0, 0.3797], ["Ga", 0.6667, 0.3333, 0.3797], ["Ga", 0.8333, 0.6667, 0.3797], ["Ga", 0.8333, 0.1667, 0.3797], ["N", 0.1667, 0.6667, 0.3659], ["N", 0.3333, 1.0, 0.3659], ["N", 0.1667, 0.1667, 0.3659], ["N", 0.3333, 0.5, 0.3659], ["N", 0.5, 0.8333, 0.3659], ["N", 0.5, 0.3333, 0.3659], ["N", 0.6667, 0.6667, 0.3659], ["N", 0.8333, 1.0, 0.3659], ["N", 0.6667, 0.1667, 0.3659], ["N", 0.8333, 0.5, 0.3659], ["N", 0.0, 0.8333, 0.3659], ["N", 1.0, 0.3333, 0.3659], ["H", 0.3333, 1.0, 0.344], ["H", 0.1667, 0.1667, 0.344], ["H", 0.3333, 0.5, 0.344], ["H", 0.5, 0.8333, 0.344], ["H", 0.6667, 0.6667, 0.344], ["H", 0.6667, 0.1667, 0.344], ["H", 0.8333, 0.5, 0.344], ["H", 0.0, 0.8333, 0.344], ["H", 1.0, 0.3333, 0.344], ["Ga", 0.0052, 0.4986, 0.999], ["Ga", 0.1718, 0.8344, 0.9999], ["Ga", 0.0065, 0.0005, 0.0001], ["Ga", 0.1736, 0.3356, 0.9996], ["Ga", 0.3363, 0.6717, 1.0], ["Ga", 0.339, 0.1715, 0.9994], ["Ga", 0.5055, 0.5017, 1.0], ["Ga", 0.6725, 0.8368, 0.0009], ["Ga", 0.5008, 0.9991, 0.0016], ["Ga", 0.6714, 0.3365, 0.9996], ["Ga", 0.8366, 0.6675, 0.0004], ["Ga", 0.841, 0.1671, 0.9996], ["N", 0.169, 0.6679, 0.014], ["N", 0.3369, 0.0046, 0.014], ["N", 0.1718, 0.1689, 0.0135], ["N", 0.3396, 0.5054, 0.0132], ["N", 0.5037, 0.8345, 0.0141], ["N", 0.505, 0.3345, 0.0139], ["N", 0.6696, 0.6671, 0.0141], ["N", 0.8415, 0.0028, 0.0143], ["N", 0.6704, 0.1682, 0.013], ["N", 0.8386, 0.5006, 0.013], ["N", 0.0043, 0.8324, 0.0138], ["N", 0.0065, 0.3331, 0.0138], ["Ga", 0.1665, 0.6667, 0.0556], ["Ga", 0.3335, 0.001, 0.0558], ["Ga", 0.1671, 0.1671, 0.0555], ["Ga", 0.3342, 0.501, 0.0554], ["Ga", 0.5003, 0.833, 0.0559], ["Ga", 0.5005, 0.3331, 0.0557], ["Ga", 0.6668, 0.6665, 0.0558], ["Ga", 0.8349, 0.0009, 0.0558], ["Ga", 0.6674, 0.1672, 0.0554], ["Ga", 0.8344, 0.5001, 0.0553], ["Ga", 0.0006, 0.8331, 0.0556], ["Ga", 0.001, 0.3332, 0.0554], ["N", 0.0, 0.5, 0.0696], ["N", 0.1667, 0.8333, 0.0696], ["N", 0.0, 0.0, 0.0696], ["N", 0.1667, 0.3333, 0.0696], ["N", 0.3333, 0.6667, 0.0696], ["N", 0.3333, 0.1667, 0.0696], ["N", 0.5, 0.5, 0.0696], ["N", 0.6667, 0.8333, 0.0696], ["N", 0.5, 0.0, 0.0696], ["N", 0.6667, 0.3333, 0.0696], ["N", 0.8333, 0.6667, 0.0696], ["N", 0.8333, 0.1667, 0.0696], ["Ga", 0.0, 0.5, 0.1116], ["Ga", 0.1667, 0.8333, 0.1116], ["Ga", 0.0, 0.0, 0.1116], ["Ga", 0.1667, 0.3333, 0.1116], ["Ga", 0.3333, 0.6667, 0.1116], ["Ga", 0.3333, 0.1667, 0.1116], ["Ga", 0.5, 0.5, 0.1116], ["Ga", 0.6667, 0.8333, 0.1116], ["Ga", 0.5, 0.0, 0.1116], ["Ga", 0.6667, 0.3333, 0.1116], ["Ga", 0.8333, 0.6667, 0.1116], ["Ga", 0.8333, 0.1667, 0.1116], ["N", 0.1667, 0.6667, 0.1254], ["N", 0.3333, 1.0, 0.1254], ["N", 0.1667, 0.1667, 0.1254], ["N", 0.3333, 0.5, 0.1254], ["N", 0.5, 0.8333, 0.1254], ["N", 0.5, 0.3333, 0.1254], ["N", 0.6667, 0.6667, 0.1254], ["N", 0.8333, 1.0, 0.1254], ["N", 0.6667, 0.1667, 0.1254], ["N", 0.8333, 0.5, 0.1254], ["N", 0.0, 0.8333, 0.1254], ["N", 1.0, 0.3333, 0.1254], ["Ga", 0.1667, 0.6667, 0.1674], ["Ga", 0.3333, 1.0, 0.1674], ["Ga", 0.1667, 0.1667, 0.1674], ["Ga", 0.3333, 0.5, 0.1674], ["Ga", 0.5, 0.8333, 0.1674], ["Ga", 0.5, 0.3333, 0.1674], ["Ga", 0.6667, 0.6667, 0.1674], ["Ga", 0.8333, 1.0, 0.1674], ["Ga", 0.6667, 0.1667, 0.1674], ["Ga", 0.8333, 0.5, 0.1674], ["Ga", 0.0, 0.8333, 0.1674], ["Ga", 1.0, 0.3333, 0.1674], ["N", 0.0, 0.5, 0.1812], ["N", 0.1667, 0.8333, 0.1812], ["N", 0.0, 0.0, 0.1812], ["N", 0.1667, 0.3333, 0.1812], ["N", 0.3333, 0.6667, 0.1812], ["N", 0.3333, 0.1667, 0.1812], ["N", 0.5, 0.5, 0.1812], ["N", 0.6667, 0.8333, 0.1812], ["N", 0.5, 0.0, 0.1812], ["N", 0.6667, 0.3333, 0.1812], ["N", 0.8333, 0.6667, 0.1812], ["N", 0.8333, 0.1667, 0.1812], ["Ga", 0.0, 0.5, 0.2233], ["Ga", 0.1667, 0.8333, 0.2233], ["Ga", 0.0, 0.0, 0.2233], ["Ga", 0.1667, 0.3333, 0.2233], ["Ga", 0.3333, 0.6667, 0.2233], ["Ga", 0.3333, 0.1667, 0.2233], ["Ga", 0.5, 0.5, 0.2233], ["Ga", 0.6667, 0.8333, 0.2233], ["Ga", 0.5, 0.0, 0.2233], ["Ga", 0.6667, 0.3333, 0.2233], ["Ga", 0.8333, 0.6667, 0.2233], ["Ga", 0.8333, 0.1667, 0.2233], ["N", 0.1667, 0.6667, 0.237], ["N", 0.3333, 1.0, 0.237], ["N", 0.1667, 0.1667, 0.237], ["N", 0.3333, 0.5, 0.237], ["N", 0.5, 0.8333, 0.237], ["N", 0.5, 0.3333, 0.237], ["N", 0.6667, 0.6667, 0.237], ["N", 0.8333, 1.0, 0.237], ["N", 0.6667, 0.1667, 0.237], ["N", 0.8333, 0.5, 0.237], ["N", 0.0, 0.8333, 0.237], ["N", 1.0, 0.3333, 0.237], ["H", 0.3333, 1.0, 0.2589], ["H", 0.1667, 0.1667, 0.2589], ["H", 0.3333, 0.5, 0.2589], ["H", 0.5, 0.8333, 0.2589], ["H", 0.6667, 0.6667, 0.2589], ["H", 0.6667, 0.1667, 0.2589], ["H", 0.8333, 0.5, 0.2589], ["H", 0.0, 0.8333, 0.2589], ["H", 1.0, 0.3333, 0.2589], ["Hf", 0.879, 0.4921, 0.7737], ["Hf", 0.0986, 0.1937, 0.7619], ["Ge", 0.9652, 0.7091, 0.8882], ["O", 0.2134, 0.8642, 0.9611], ["O", 0.3331, 0.9658, 0.9155], ["Ge", 0.3397, 0.3376, 0.6564], ["O", 0.8466, 0.5525, 0.9042], ["O", 0.4985, 0.4063, 0.7408], ["Ge", 0.2112, 0.7581, 0.6624], ["O", 0.4864, 0.8309, 0.9164], ["O", 0.4705, 0.1277, 0.7825], ["O", 0.0542, 0.4279, 0.8411], ["O", 0.677, 0.6736, 0.9157], ["O", 0.4587, 0.4221, 0.8103], ["O", 0.1935, 0.671, 0.6946], ["O", 0.6798, 0.337, 0.9584], ["O", 0.6535, 0.5455, 0.6889], ["O", 0.354, 0.8891, 0.7444], ["O", 0.3273, 0.351, 0.8649], ["O", 0.9643, 0.1532, 0.7956], ["O", 0.5142, 0.4708, 0.9609], ["Hf", 0.7201, 0.983, 0.6662], ["O", 0.3712, 0.5085, 0.9192], ["O", 0.8678, 0.3203, 0.7901], ["O", 0.1085, 0.8023, 0.6411], ["O", 0.7051, 0.22, 0.8281], ["O", 0.3656, 0.3353, 0.6919], ["O", 0.8796, 0.6216, 0.8067], ["O", 0.3289, 0.9252, 0.6793], ["O", 0.5753, 0.9539, 0.6973], ["O", 0.0871, 0.5603, 0.7712], ["Hf", 0.3798, 0.7889, 0.7132], ["Hf", 0.1724, 0.5767, 0.869], ["O", 0.0226, 0.977, 0.9608], ["Hf", 0.47, 0.111, 0.6655], ["O", 0.6793, 0.1725, 0.9024], ["Hf", 0.5129, 0.6905, 0.8978], ["Hf", 0.7124, 0.1484, 0.7185], ["O", 0.643, 0.8049, 0.8644], ["Hf", 0.656, 0.557, 0.8181], ["O", 0.2171, 0.3622, 0.9602], ["Hf", 0.8374, 0.8474, 0.9385], ["O", 0.8104, 0.6789, 0.6425], ["O", 0.7272, 0.0643, 0.7544], ["Ge", 0.4808, 0.3483, 0.8732], ["O", 0.8124, 0.3545, 0.6935], ["Ge", 0.2482, 0.5691, 0.7754], ["O", 0.8584, 0.9695, 0.9058], ["O", 0.3221, 0.6891, 0.9599], ["O", 0.7424, 0.7651, 0.7566], ["Ge", 0.1679, 0.2683, 0.8834], ["O", 0.5528, 0.1978, 0.7017], ["O", 0.3438, 0.681, 0.8029], ["Ge", 0.5943, 0.6507, 0.671], ["Ge", 0.8311, 0.3384, 0.6569], ["Ge", 0.3589, 0.3528, 0.939], ["O", 0.1212, 0.3947, 0.8954], ["Hf", 0.7919, 0.9226, 0.7834], ["O", 0.2576, 0.4119, 0.7727], ["Hf", 0.1947, 0.0055, 0.9341], ["O", 0.6633, 0.3065, 0.6429], ["O", 0.3114, 0.7131, 0.6407], ["O", 0.8295, 0.1666, 0.9606], ["O", 0.6658, 0.4156, 0.7888], ["O", 0.483, 0.202, 0.8621], ["Ge", 0.3595, 0.8486, 0.938], ["Hf", 0.6713, 0.4203, 0.7158], ["Hf", 0.6641, 0.1539, 0.7862], ["O", 0.5032, 0.363, 0.912], ["O", 0.2093, 0.8993, 0.8113], ["Hf", 0.6008, 0.1099, 0.8629], ["O", 0.612, 0.7841, 0.6421], ["O", 0.3725, 0.6435, 0.8627], ["O", 0.6444, 0.9643, 0.8025], ["O", 0.0249, 0.8431, 0.9139], ["O", 0.4726, 0.9255, 0.849], ["Hf", 0.2617, 0.9592, 0.772], ["O", 0.8336, 0.5763, 0.7375], ["O", 0.0635, 0.8306, 0.7607], ["O", 0.7874, 0.0895, 0.8556], ["O", 0.6431, 0.7269, 0.8097], ["O", 0.3595, 0.1903, 0.6429], ["O", 0.9066, 0.7897, 0.8623], ["O", 0.7023, 0.8544, 0.9628], ["O", 0.5009, 0.9935, 0.961], ["Hf", 0.0145, 0.8016, 0.8242], ["O", 0.1906, 0.3233, 0.6419], ["Hf", 0.1794, 0.5067, 0.9364], ["O", 0.8391, 0.1176, 0.6948], ["Hf", 0.4578, 0.3081, 0.7794], ["O", 0.8302, 0.1831, 0.6422], ["O", 0.8194, 0.6623, 0.9607], ["Hf", 0.8525, 0.9542, 0.8651], ["O", 0.7205, 0.3022, 0.7469], ["O", 0.2152, 0.2019, 0.9142], ["O", 0.488, 0.4982, 0.6427], ["O", 0.1945, 0.6546, 0.9092], ["O", 0.2499, 0.1443, 0.7689], ["Ge", 0.904, 0.8259, 0.6645], ["Hf", 0.348, 0.4518, 0.7245], ["O", 0.9738, 0.4817, 0.6419], ["Hf", 0.9116, 0.8015, 0.7353], ["O", 0.554, 0.0177, 0.6421], ["Hf", 0.5091, 0.7892, 0.8293], ["O", 0.9576, 0.0013, 0.7498], ["O", 0.9947, 0.8315, 0.6948], ["O", 0.9187, 0.9088, 0.8148], ["O", 0.0439, 0.148, 0.86], ["O", 0.3316, 0.186, 0.959], ["O", 0.072, 0.6953, 0.8609], ["O", 0.154, 0.2997, 0.7252], ["O", 0.3418, 0.629, 0.7414], ["O", 0.941, 0.9754, 0.6437], ["Hf", 0.6711, 0.1603, 0.9428], ["O", 0.753, 0.82, 0.6844], ["Hf", 0.914, 0.2454, 0.8275], ["Hf", 0.6932, 0.5096, 0.933], ["O", 0.6202, 0.5032, 0.8592], ["O", 0.4562, 0.6312, 0.6943], ["O", 0.0288, 0.4835, 0.9609]]}, "definitions": "The barrier for holes is the channel's valence edge less the insulator's, and that for electrons is the insulator's conduction edge less the channel's. By our own rule, the glass's valence edge passes over one filled level for every 20 anions, which in oxides usually puts it 0.2 to 0.7 eV under the highest, and with nitrogen can put it further. Its conduction edge passes over up to as many empty levels that are spread over fewer than ten atoms.", "run_times": ["r²SCAN and HSE06 on the channel's crystal (4 atoms): 11 s on 16 vCPUs (Intel Xeon).", "melt, quench and vibrations of the glass with PET-MAD, 6 runs (102 atoms): 838 to 933 s each on 4 vCPUs (Intel Xeon).", "r²SCAN relaxation of the glass in the DFT code, 6 runs (102 atoms): 213 to 309 s each on 16 vCPUs (AMD EPYC).", "levels of the glass in the DFT code, once with HSE06 and twice with dielectric-dependent PBE0, 6 runs (102 atoms): 456 to 827 s each on 16 vCPUs (AMD EPYC, Intel Xeon).", "melt and quench of the insulator on the channel with PET-MAD, 10 runs (288 atoms): 649 to 4,787 s each on 16 vCPUs (AMD EPYC, Intel Xeon).", "r²SCAN relaxation of the stack in the DFT code, 10 runs (378 atoms): 371 to 829 s each on 16 vCPUs (AMD EPYC, Intel Xeon)."]}